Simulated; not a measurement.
{"formula": "NdB6", "space_group": "Pm-3m", "property": "relaxed structure and ground state", "method": {"name": "BLYP", "program": "our DFT code", "in_general": "The crystal is relaxed with density functional theory in our DFT code, a plane-wave PAW code, using BLYP, a GGA functional, with spin. DFT starts from a learned potential's guess (PET-MAD or PET-OMat) where that lies near the starting structure, and from the starting structure too where the guess goes far. A few collinear magnetic orders are tried wherever a moment survives, and the relaxation keeps the starting symmetry unless such an order lowers it. All this is at 0 K, for perfectly ordered crystals, without zero-point energy, spin–orbit coupling, a Hubbard U or long-range dispersion forces.", "caveats": ["Holding 4f in the core can leave false steps in formation energy against La and Lu, which keep it in the valence. We haven't measured them in BLYP. A frozen 4f shell overstates the lanthanides' contraction. In our r²SCAN tests against measured cells, insulators' volumes were typically 2% too large with Pr or Nd and 1 to 2% too small with Dy to Tm, against 0.5% too large with Y, La or Lu.", "Our PAW files hold the 4f electrons of Nd in the core, as those of a trivalent ion, so its 4f moments and levels are left out unless a method treats that shell by name."]}, "notes": ["Nd is calculated as trivalent, with its 4f electrons held in the core, so their moment and levels are left out. Its PAW file is pslibrary's, regenerated by Quantum ESPRESSO 7.5's atomic code with an added f projector that was set by agreement with VASP.", "Holding 4f in the core can leave false steps in formation energy against La and Lu, which keep it in the valence. We haven't measured them in BLYP. A frozen 4f shell overstates the lanthanides' contraction. In our r²SCAN tests against measured cells, insulators' volumes were typically 2% too large with Pr or Nd and 1 to 2% too small with Dy to Tm, against 0.5% too large with Y, La or Lu."], "values": {"volume_Å3_per_atom": 10.32, "density_g_per_cm3": 4.81, "formation_energy_eV_per_atom": -0.474, "band_gap_eV": 0.0, "magnetic_order_without_4f_moments": "none"}, "structure": {"cell": {"a": 4.164}, "sites": [["Nd", "1a", 0, 0, 0], ["B", "6f", 0.1999, 0.5, 0.5]], "relaxed_in": "BLYP", "starting_structure": "a measured one from the Crystallography Open Database", "before_relaxation": {"space_group": "Pm-3m", "cell": {"a": 4.128}, "sites": [["Nd", "1a", 0, 0, 0], ["B", "6f", 0.207, 0.5, 0.5]]}}, "measured": ["Measured at an unlisted temperature: a = 4.128 Å (Blum and Bertaut, Acta Crystallographica 7, 81, 1954; COD 2311004). The relaxed volume is 2.6% larger. In the measured cell, the relaxed fractional coordinates put every atom within 0.03 Å of its measured place."], "notes_on_the_results": {"notes": ["Relaxed NdB₆: space group Pm-3m, 7 atoms in the primitive cell, 10.32 Å³ per atom, 4.81 g/cm³", "Neighbours: Nd has 24 B at 3.06 Å. B has 5 B (1 at 1.66 and 4 at 1.77 Å) and 4 Nd at 3.06 Å.", "Formation energy: −0.474 eV per atom, from double hcp Nd (space group P6_3/mmc) and α-rhombohedral B (space group R-3m).", "Magnetism: no moments survive from a start with parallel spins. Nd's 4f moment is left out, since its 4f electrons are held in the core.", "Band gap (BLYP): none, so it is a metal. The density of states at the Fermi level, averaged over about 0.1 eV, is 0.11 per eV per atom."]}, "run_times": {"this_calculation": ["Our DFT code, BLYP single point, 4 runs (7 atoms): from 1 s (128 k-points, spin-polarised) to 5 s (1,372 k-points) on 4 vCPUs (AMD EPYC), summing to 12 s.", "Our DFT code, BLYP relaxation (7 atoms, 9×9×9 k-mesh, 6 steps): 5 s on 4 vCPUs (AMD EPYC).", "Our DFT code, BLYP single point with band energies (7 atoms, 686 k-points, bands at 118 k-points): 2 s on 4 vCPUs (AMD EPYC).", "Together these used 76 vCPU-seconds."]}}